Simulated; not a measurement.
{"formula": "Cr6RuSi", "space_group": "Pm-3", "property": "magnetocrystalline anisotropy and orbital moments", "method": {"name": "r²SCAN with spin–orbit coupling, in the projected form, by second variation, summed by tetrahedra, without the spins' canting", "program": "dft", "known_error": "On 20 ferromagnetic metals in our tests, given their measured structures and orders, it had the measured easy direction for 16 and the anisotropy constant within a factor of two for 10, but another order can reverse its sign. r²SCAN has no unique form for spins that can tilt. On 60 random magnets with small cells, in the DFT code but with smearing, older PAW data and coarser k-meshes, the spin–orbit part in its multicollinear form, which we trust less, differed from the projected form's by a median of 21%, and had the other sign for 6."}, "notes": ["The anisotropy is for 0 K, and includes the dipolar energy. We haven't tested the orbital moments against measurements.", "The remaining notes are on the crystal's structure and ground state.", "r²SCAN puts the magnetic metals Cr, Fe and Co too low in energy beside many of their compounds, so one that has been made can seem unstable, most of all where that element is among its competing phases.", "r²SCAN can give a metal moments that are too large, or that the real one lacks, and can choose the wrong order."], "caution": "The crystal's structure or ground state is in some doubt; see the notes after the results.", "values": {"anisotropy_constant_MJ_per_m3": 1.37, "anisotropy_energy_meV_per_magnetic_atom": 0.14, "easy_axis": "[111]", "direction_is_clear_of_the_k_point_error": true, "orbital_moments_μB": {"spins along [111]": {"Cr": -0.006}, "spins along [2 −1 −1]": {"Cr": -0.005}}}, "structure": {"cell": {"a": 4.648}, "sites": [["Cr", "6f", 0.2579, 0, 0.5], ["Ru", "1a", 0, 0, 0], ["Si", "1b", 0.5, 0.5, 0.5]], "relaxed_in": "r²SCAN", "starting_structure": "a calculated one, made by putting other elements into a structure from the Materials Project or the Crystallography Open Database and relaxing it with the learned potential PET-OMat"}, "ground_state": {"method": "r²SCAN", "program": "dft", "energy_above_hull_meV_per_atom": 209, "magnetic_order": "antiferromagnetic"}, "notes_on_the_results": {"notes": ["In the calculated order, spins are opposed in all of the Cr–Cr pairs at 2.25 Å and in all at 2.40 Å. The real crystal's pattern can be another.", "Spin–orbit coupling is added to the collinear state by second variation. In r²SCAN the spin moments within atomic spheres are Cr ±1.87 μB.", "The easy axis is [111]. Spins at right angles to it, along [2 −1 −1], cost 0.143 meV per magnetic atom more, so K = 1.37 MJ/m³, to within about 0.03 from the k-points and how they are summed. The order has less symmetry than the crystal, and these directions are for one of its domains.", "In meV per magnetic atom, the energy along [2 −1 −1] less that along [111] is made of +0.125 from spin–orbit coupling in second variation with smearing, +0.005 from removing the smearing and +0.013 from the dipolar fields between the atoms (without a sample's shape). Half the change in each element's spin–orbit energy is Cr +0.065, Ru +0.057, Si +0.001. That splits what two elements cause together equally between them, and would add up to the first part if second order were exact.", "Orbital moments are means over a site's atoms, projected on orthogonalised (Löwdin) atomic orbitals, in second variation, and positive where parallel to the atom's spin.", "The dipolar part is summed over the spin density of the run without spin–orbit coupling. It leaves out each atom's field on itself, taking an atom to be all the points that lie nearest to it. With touching spheres as the atoms, it would be +0.012 meV per magnetic atom, in place of +0.013.", "In its projected form, r²SCAN sees the spin density only along the direction that is being tested, so a tilt of the spins away from that direction has no exchange field. Symmetry lets the spins cant when they lie along some of these directions. The projected form leaves out the energy of that canting, which can exceed the whole anisotropy, and reverse its sign.", "The finest k-mesh has 3,456 points. The directions' energies are summed on it by tetrahedra, which have no smearing but converge more slowly with the k-mesh. The density, the spin and orbital moments and the elements' shares have a Gaussian smearing of 0.1 eV. The PAW data and the cutoff, of 528 eV, are the defaults of the DFT code.", "The remaining notes are on the crystal's structure and ground state.", "In its magnetic order, a distortion strains the crystal by up to 0.5% and shifts atoms by up to 0.03 Å, which is averaged out in the structure that is given."]}, "run_times": {"this_property": ["r²SCAN single point (8 atoms, 432 k-points, spin-polarised): 25 s on 4 vCPUs (Intel Xeon).", "NumPy and SciPy, dipolar sum over the spin density: 3 s on 4 vCPUs (Intel Xeon).", "r²SCAN single point with force-theorem magnetic anisotropy, continued from the converged state (8 atoms, 432 k-points, 3,456-point k-mesh for the non-self-consistent bands, spin-polarised): 4.7 min on 4 vCPUs (Intel Xeon).", "Together these used 21 vCPU-minutes."]}}